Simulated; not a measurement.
{"material": "amorphous SiO₂/largely crystalline HfO₂ with an oxide layer of 75% Ba and 25% Ti", "family": "dipole layers between amorphous silica and largely crystalline hafnia", "design": {"dopant": "Ba", "codopant": "Ti", "share": 25}, "added_cations_1e14_per_cm2": {"Ba": 5.44, "Ti": 1.81}, "method": "Learned potentials made this structure. NEP89 quenched the two films, and PET-MAD relaxed them, and then, with every mass set to 25 u, melted the middle of the stack at 5000 K, held it at 3200 K for 4.5 ps, cooled it to 1400 K in 9 ps and then to 100 K, and relaxed it. r²SCAN at 500 eV (PAW, Γ point, dipole correction) then relaxed it for up to 12 steps, towards 0.12 eV/Å. Atoms tagged 0 stayed where the potentials put them, and those tagged 2 moved as one body. The undoped stacks' and crystalline oxides' values were calculated beforehand in the DFT code, with the same PAW files. A threshold shift is the vacuum step of a blank, which is the same stack with a layer of HfO₂, less this stack's.", "check_against_measurements": "This method missed its check: for six elements, differences between mean shifts were 0.32 V off, where 0.25 was allowed and predicting no change gives 0.44. That supports a large change's direction, and not its size. The other quantities are unchecked. No measured shift was compared for Ba. Measured with Ti alone, in other stacks: about +0.25 V for 1 nm of its oxide (Maeng et al., Applied Physics Letters 96, 082905, 2010).", "limits": "There is no silicon channel, gate metal or fixed charge, and the layer was put at the interface by hand. The potentials have no explicit long-range electrostatics. PET-MAD's energies favour large dipoles more than r²SCAN's do, so it probably exaggerates differences between layers. The slab's free faces can set its gap. The melt's height is fixed by an assumed volume for each oxide, which the added thickness mostly repeats.", "note": "This is one small glass. Its step scatters from glass to glass by 0.6 to 1.2 V, depending on the layer, so only the mean of many is a prediction. A state's shares are as the DFT code divides it among the atoms, and another division would give other shares.", "zero_of_the_shifts": "The blank only adds HfO₂ to HfO₂, which should shift nothing, yet its vacuum step lies 0.26 ± 0.05 V from that of the stack with no layer, for an unknown cause. So the zero of these shifts is unsure by about that much, and those from the blank were mostly more negative than the measured ones.", "threshold_shift_of_all_cells_V": {"mean": -1.033, "standard_error": 0.081, "cells": 127, "mean_from_the_stack_with_no_layer": -0.768}, "r2SCAN": {"vacuum_step_hafnia_less_silica_eV": -0.56, "slab_gap_eV": 3.531, "highest_filled_state_shares": {"O": 0.95, "Si": 0.0, "Hf": 0.04, "Ti": 0.0, "Ba": 0.01}, "lowest_empty_state_shares": {"O": 0.23, "Si": 0.02, "Hf": 0.01, "Ti": 0.72, "Ba": 0.03}, "threshold_shift_V": -0.188, "largest_force_left_eV_per_angstrom": 0.209, "dopants": {"Ba": {"effective_coordination_number": 5.38, "oxygen_bond_angstrom": 2.692, "share_of_its_oxygens_on_Si": 0.42, "share_of_its_oxygens_on_Hf": 0.54}, "Ti": {"effective_coordination_number": 4.53, "oxygen_bond_angstrom": 1.885, "share_of_its_oxygens_on_Si": 0.3, "share_of_its_oxygens_on_Hf": 0.6}}, "Si_O_Si_bridges": 45, "oxygens_on_one_Si": 6, "O_O_bonds": 0}, "structure_from_the_learned_potentials": {"cell_angstrom": [10.5, 10.5, 29.0], "elements": "O Si Si O Si Si O O O O O O O O Si Si O Si O O Si O Si O O O O O O O O O Si Si Si Si O Si O O O O O O O O O Si Si Si O O Si O Si Si Si O O Si O Si O O O O O O O O Si O O O O Hf O Hf Hf O O Hf O O Hf O O O O O O O O O Hf O O O O Hf Hf O Hf Hf Hf O O Hf O Hf O O Hf Hf Hf O Hf O Hf Hf O Hf O O O O O O O O O O O O Hf O O Hf O O Hf Hf O O O O O Ti Ba Ba Ba O O O O Ba Ti O O Ba O Ba", "tags": "001111010100100111101010100001111000001110011111100001000101111000001001212112212111211222221112121212211222212222211212111111122121111222211212111111111111111111", "positions_angstrom": [[3.792, 8.636, 7.494], [7.759, 6.128, 5.761], [9.776, 1.159, 9.31], [4.772, 6.655, 12.05], [10.464, 8.738, 8.723], [0.545, 8.07, 11.525], [2.529, 9.743, 5.564], [4.214, 4.957, 9.679], [0.84, 8.974, 7.368], [9.545, 7.453, 8.574], [9.82, 1.981, 7.896], [0.315, 0.647, 5.876], [4.589, 8.133, 16.31], [5.934, 2.507, 5.47], [5.158, 8.145, 8.235], [6.373, 0.006, 11.483], [10.172, 4.811, 12.265], [3.18, 1.252, 8.899], [4.967, 0.725, 12.051], [5.305, 6.587, 7.852], [0.684, 0.598, 11.829], [7.894, 6.068, 7.372], [4.476, 3.499, 10.408], [7.062, 10.428, 5.424], [5.876, 2.826, 9.834], [6.581, 5.103, 5.312], [7.075, 1.338, 7.622], [5.059, 8.904, 5.187], [7.426, 7.683, 5.352], [4.876, 8.2, 9.804], [1.577, 7.285, 12.424], [6.445, 0.298, 9.906], [9.187, 5.702, 11.4], [0.003, 4.905, 5.899], [1.467, 10.311, 6.649], [2.9, 5.617, 5.694], [6.392, 8.9, 7.492], [5.436, 4.038, 5.778], [4.452, 3.668, 11.987], [7.672, 5.739, 12.012], [8.743, 1.859, 10.387], [0.161, 3.307, 5.746], [8.515, 2.015, 5.573], [7.924, 2.977, 12.924], [0.64, 1.071, 10.265], [0.96, 8.475, 9.993], [3.156, 2.625, 9.805], [8.594, 1.865, 12.047], [6.071, 1.514, 8.88], [7.073, 1.446, 6.004], [10.377, 5.223, 7.498], [4.625, 1.343, 8.202], [3.629, 8.592, 5.858], [9.006, 5.235, 9.82], [6.535, 8.962, 5.853], [9.963, 1.967, 6.276], [4.356, 5.309, 8.117], [2.236, 0.766, 12.37], [9.2, 5.596, 5.178], [3.513, 0.09, 11.604], [3.254, 0.075, 10.024], [4.873, 8.105, 11.404], [9.533, 10.078, 8.977], [1.372, 5.433, 5.226], [4.016, 4.548, 5.106], [2.956, 5.472, 7.319], [5.168, 4.098, 7.393], [2.117, 0.875, 7.723], [0.239, 9.573, 12.207], [3.246, 7.139, 5.286], [9.157, 5.873, 8.351], [10.118, 1.518, 12.642], [4.234, 7.487, 23.894], [3.94, 5.774, 15.109], [0.737, 10.301, 23.849], [5.951, 5.07, 19.65], [4.601, 0.881, 19.095], [0.736, 3.681, 22.359], [4.237, 8.933, 22.372], [9.332, 4.082, 17.995], [5.988, 5.096, 21.877], [2.347, 5.335, 19.808], [9.47, 9.193, 18.157], [3.861, 3.132, 16.418], [4.235, 3.68, 22.361], [2.268, 1.566, 18.807], [5.545, 6.066, 17.787], [5.988, 10.346, 21.887], [0.735, 5.047, 23.834], [7.734, 10.3, 23.848], [7.738, 5.048, 23.834], [2.486, 5.095, 21.878], [2.514, 4.169, 18.182], [4.156, 6.373, 19.823], [2.587, 10.376, 19.723], [7.733, 2.243, 23.89], [9.581, 6.622, 18.072], [7.733, 7.488, 23.892], [9.73, 1.571, 18.779], [5.985, 6.343, 23.464], [7.929, 7.808, 18.391], [4.234, 2.241, 23.892], [0.736, 8.935, 22.374], [7.941, 2.639, 18.274], [6.003, 10.174, 19.802], [2.487, 2.566, 22.076], [9.486, 7.82, 22.082], [7.736, 8.934, 22.372], [9.485, 10.347, 21.892], [5.82, 6.665, 15.88], [5.985, 7.82, 22.081], [2.485, 10.347, 21.889], [9.485, 6.342, 23.464], [9.484, 1.099, 23.473], [2.485, 6.342, 23.464], [7.59, 7.497, 16.43], [9.547, 5.211, 19.643], [0.736, 2.243, 23.888], [9.379, 10.448, 19.749], [5.985, 1.096, 23.47], [0.7, 4.063, 20.262], [0.718, 7.82, 17.879], [0.445, 8.172, 15.955], [6.032, 8.736, 18.421], [7.793, 3.876, 20.193], [6.517, 7.484, 14.004], [7.902, 2.339, 16.307], [9.485, 2.568, 22.078], [4.24, 10.299, 23.846], [7.436, 0.959, 19.378], [4.237, 5.046, 23.834], [7.61, 6.319, 19.688], [0.862, 6.62, 19.722], [0.735, 9.611, 20.192], [4.167, 7.769, 18.314], [9.486, 5.095, 21.876], [5.984, 2.567, 22.077], [7.734, 3.682, 22.359], [2.486, 7.821, 22.082], [5.986, 3.444, 18.357], [4.016, 2.717, 18.446], [2.486, 1.098, 23.471], [7.828, 9.07, 20.256], [0.736, 7.487, 23.893], [6.24, 8.929, 11.775], [4.178, 9.093, 20.24], [2.496, 6.587, 17.467], [6.265, 6.021, 13.055], [0.736, 2.461, 17.132], [8.792, 8.929, 14.776], [5.773, 2.568, 14.516], [1.452, 4.502, 15.406], [4.198, 3.815, 20.209], [9.608, 7.304, 11.477], [6.466, 5.002, 14.593], [2.626, 8.166, 14.702], [2.905, 4.876, 16.347], [3.66, 9.03, 12.039], [7.655, 0.498, 12.332], [9.083, 4.311, 14.863], [2.476, 9.053, 18.208], [2.223, 4.857, 12.727]]}, "structure_after_r2SCAN": {"cell_angstrom": [10.5, 10.5, 29.0], "elements": "O Si Si O Si Si O O O O O O O O Si Si O Si O O Si O Si O O O O O O O O O Si Si Si Si O Si O O O O O O O O O Si Si Si O O Si O Si Si Si O O Si O Si O O O O O O O O Si O O O O Hf O Hf Hf O O Hf O O Hf O O O O O O O O O Hf O O O O Hf Hf O Hf Hf Hf O O Hf O Hf O O Hf Hf Hf O Hf O Hf Hf O Hf O O O O O O O O O O O O Hf O O Hf O O Hf Hf O O O O O Ti Ba Ba Ba O O O O Ba Ti O O Ba O Ba", "tags": "001111010100100111101010100001111000001110011111100001000101111000001001212112212111211222221112121212211222212222211212111111122121111222211212111111111111111111", "positions_angstrom": [[3.792, 8.636, 7.494], [7.759, 6.128, 5.761], [9.737, 1.133, 9.29], [4.531, 6.432, 11.468], [10.403, 8.75, 8.673], [0.379, 8.009, 11.439], [2.529, 9.743, 5.564], [4.108, 4.824, 9.603], [0.84, 8.974, 7.368], [9.504, 7.456, 8.533], [9.82, 1.981, 7.896], [0.315, 0.647, 5.876], [3.982, 7.722, 15.853], [5.934, 2.507, 5.47], [5.158, 8.145, 8.235], [6.346, -0.068, 11.431], [9.884, 4.917, 12.338], [3.189, 1.177, 8.915], [4.911, 0.637, 11.948], [5.305, 6.587, 7.852], [0.628, 0.515, 11.799], [7.894, 6.068, 7.372], [4.512, 3.442, 10.353], [7.062, 10.428, 5.424], [5.917, 2.801, 9.805], [6.581, 5.103, 5.312], [7.075, 1.338, 7.622], [5.059, 8.904, 5.187], [7.426, 7.683, 5.352], [4.978, 8.327, 9.797], [1.406, 7.108, 12.206], [6.454, 0.247, 9.865], [8.954, 5.725, 11.364], [0.003, 4.905, 5.899], [1.467, 10.311, 6.649], [2.9, 5.617, 5.694], [6.392, 8.9, 7.492], [5.436, 4.038, 5.778], [4.66, 3.793, 11.913], [7.388, 5.748, 11.782], [8.713, 1.829, 10.354], [0.161, 3.307, 5.746], [8.515, 2.015, 5.573], [7.824, 2.969, 12.802], [0.603, 0.993, 10.234], [0.852, 8.477, 9.959], [3.198, 2.484, 9.948], [8.545, 1.839, 12.021], [6.08, 1.475, 8.872], [7.073, 1.446, 6.004], [10.377, 5.223, 7.498], [4.625, 1.343, 8.202], [3.629, 8.592, 5.858], [9.002, 5.216, 9.795], [6.535, 8.962, 5.853], [9.963, 1.967, 6.276], [4.356, 5.309, 8.117], [2.196, 0.631, 12.316], [9.2, 5.596, 5.178], [3.469, -0.064, 11.548], [3.2, -0.059, 9.965], [4.888, 7.977, 11.399], [9.46, 10.075, 8.898], [1.372, 5.433, 5.226], [4.016, 4.548, 5.106], [2.956, 5.472, 7.319], [5.168, 4.098, 7.393], [2.117, 0.875, 7.723], [0.166, 9.494, 12.194], [3.246, 7.139, 5.286], [9.157, 5.873, 8.351], [10.083, 1.472, 12.594], [3.653, 6.933, 23.257], [3.334, 5.356, 14.606], [0.155, 9.747, 23.212], [5.371, 4.513, 19.023], [3.997, 0.376, 18.612], [0.155, 3.127, 21.722], [3.655, 8.379, 21.735], [8.832, 3.556, 17.423], [5.407, 4.542, 21.241], [1.768, 4.792, 19.164], [8.865, 8.655, 17.543], [3.349, 2.686, 15.816], [3.654, 3.126, 21.724], [1.704, 0.924, 17.942], [4.979, 5.564, 17.225], [5.407, 9.792, 21.251], [0.154, 4.493, 23.197], [7.152, 9.746, 23.212], [7.157, 4.494, 23.197], [1.905, 4.541, 21.241], [1.883, 3.546, 17.594], [3.612, 5.801, 19.297], [2.013, 9.855, 19.055], [7.152, 1.689, 23.253], [8.99, 6.074, 17.452], [7.152, 6.934, 23.256], [9.23, 1.064, 18.288], [5.404, 5.789, 22.827], [7.329, 7.261, 17.787], [3.652, 1.687, 23.255], [0.155, 8.38, 21.738], [7.435, 2.095, 17.768], [5.432, 9.639, 19.192], [1.905, 2.012, 21.44], [8.905, 7.266, 21.446], [7.154, 8.38, 21.736], [8.903, 9.793, 21.256], [5.173, 6.251, 15.309], [5.404, 7.266, 21.444], [1.904, 9.793, 21.253], [8.904, 5.787, 22.827], [8.903, 0.545, 22.836], [1.904, 5.788, 22.827], [7.047, 6.954, 15.806], [8.994, 4.692, 19.06], [0.154, 1.689, 23.252], [8.808, 9.902, 19.141], [5.404, 0.541, 22.834], [0.137, 3.529, 19.65], [0.085, 7.358, 17.412], [-0.159, 7.513, 15.456], [5.47, 8.208, 17.828], [7.224, 3.326, 19.578], [5.67, 7.082, 13.488], [7.542, 1.748, 15.845], [8.903, 2.014, 21.442], [3.658, 9.745, 23.209], [6.886, 0.371, 18.726], [3.655, 4.492, 23.198], [7.032, 5.766, 19.077], [0.237, 6.077, 19.153], [0.165, 8.99, 19.497], [3.587, 7.224, 17.819], [8.905, 4.541, 21.24], [5.402, 2.013, 21.441], [7.153, 3.128, 21.723], [1.905, 7.267, 21.445], [5.438, 2.876, 17.709], [3.417, 2.166, 17.814], [1.904, 0.544, 22.835], [7.25, 8.514, 19.639], [0.154, 6.933, 23.256], [6.257, 8.863, 11.807], [3.582, 8.534, 19.59], [1.949, 5.998, 17.092], [5.776, 5.44, 12.546], [0.057, 1.825, 16.342], [8.114, 8.351, 13.994], [5.596, 2.214, 14.348], [0.906, 4.02, 14.93], [3.611, 3.251, 19.56], [9.37, 7.354, 11.436], [6.043, 4.672, 14.201], [2.065, 8.142, 14.459], [2.348, 4.382, 15.858], [3.654, 8.902, 12.028], [7.622, 0.441, 12.282], [8.739, 4.646, 14.933], [1.905, 8.531, 17.546], [1.904, 4.643, 12.443]]}, "run_times": ["melt and quench of 2 cells with the learned potential PET-MAD, 64 runs (162 atoms): 2,388 to 5,431 s each on 4 vCPUs (AMD EPYC, Intel Xeon).", "r²SCAN relaxation, 127 runs (162 atoms): 102 to 823 s each on 16 vCPUs (AMD EPYC, Intel Xeon).", "HSE06 single point, 4 runs (162 atoms): 502 to 1,070 s each on 16 vCPUs (AMD EPYC, Intel Xeon)."]}